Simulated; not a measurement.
{"formula": "Zr5In3", "space_group": "Fmmm", "property": "plasma frequency and Fermi velocity", "method": {"name": "r²SCAN", "program": "The DFT code and BoltzTraP2 26.3.1", "known_error": "In our tests on 28 metals, its plasma frequencies missed the measured ones by 13% in the median and were mostly too high, most of all in the magnets Fe and FeSn, at 1.7 and 2.6 times the measured."}, "notes": ["BoltzTraP2 interpolated the bands from 7141 irreducible k-points. The sums over the Fermi surface are at 300 K, without spin–orbit coupling. The plasma frequency is Drude's, unscreened. All electrons are taken to have one mean free path λ, which isn't calculated. Correlations that make electrons heavier are left out.", "These are the figures of the magnetic order that is given, and can change much with that order."], "caution": "The crystal's structure or ground state is in some doubt; see the notes after the results.", "structure": {"cell": {"a": 6.558, "b": 8.284, "c": 13.163}, "sites": [["Zr", "4a", 0, 0, 0], ["Zr", "16j", 0.25, 0.25, 0.1248], ["In", "4b", 0, 0, 0.5], ["In", "8i", 0, 0, 0.2442]], "relaxed_in": "r²SCAN", "starting_structure": "a calculated one from the Alexandria database"}, "values": {"plasma_frequency_eV": 1.95, "rms_fermi_velocity_1e5_m_per_s": 2.01, "resistivity_times_mean_free_path_1e-16_ohm_m2": 28.8, "lowest_plasma_frequency_eV": 1.65, "highest_plasma_frequency_eV": 2.36, "resistivity_times_mean_free_path_along_best_axis_1e-16_ohm_m2": 21.9, "resistivity_times_mean_free_path_along_worst_axis_1e-16_ohm_m2": 36.6}, "ground_state": {"method": "r²SCAN", "program": "dft", "energy_above_hull_meV_per_atom": 66, "magnetic_order": "antiferromagnetic", "kind_of_order_is_decided_in_this_method": false}, "notes_on_the_results": {"notes": ["The plasma frequency is 2.36 eV along a, 1.78 along c and 1.65 along b, with a root mean square of 1.95. On their own k-mesh, these sums have 0.81 states per eV and atom at the Fermi level.", "The resistivity times λ is 21.9 × 10⁻¹⁶ Ω m² along a, 32.2 along c and 36.6 along b, with a harmonic mean of 28.8.", "The remaining notes are on the crystal's structure and ground state.", "The crystal lies 66 meV per atom above another structure of this formula, one built by analogy with a form of Zr₅Al₃, in space group I4/mcm.", "The magnetic order is undecided, since the lowest states are too close to rank with confidence. DFT often gives a metal weak moments that the real one lacks, so this one's may not be real."]}, "run_times": {"this_property": ["r²SCAN single point with band energies, 23 runs (16 atoms, 256 k-points, spin-polarised): from 99 s to 3.9 min (both of those: bands at 649 k-points) on 16 vCPUs, summing to 61 min.", "BoltzTraP2, band interpolation and Boltzmann transport, 4 runs (16 atoms, 22 bands): from 4 s (122 irreducible k-points) to 37 s (2,522 irreducible k-points) on 4 vCPUs (AMD EPYC), summing to 54 s.", "BoltzTraP2, band interpolation and Boltzmann transport (16 atoms, 22 bands, 7,141 irreducible k-points): 2.0 min on 32 vCPUs (Intel Xeon).", "Together these used 17 vCPU-hours."]}}